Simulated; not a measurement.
{"material": "amorphous SiO₂/largely crystalline HfO₂ with an oxide layer of 75% Yb and 25% Sr", "family": "dipole layers between amorphous silica and largely crystalline hafnia", "design": {"dopant": "Yb", "codopant": "Sr", "share": 25}, "added_cations_1e14_per_cm2": {"Sr": 1.81, "Yb": 5.44}, "method": "Learned potentials made this structure. NEP89 quenched the two films, and PET-MAD relaxed them, and then, with every mass set to 25 u, melted the middle of the stack at 5000 K, held it at 3200 K for 4.5 ps, cooled it to 1400 K in 9 ps and then to 100 K, and relaxed it. r²SCAN in VASP at 420 eV (PAW, Γ point, dipole correction) then relaxed it for up to 12 steps, towards 0.12 eV/Å. Atoms tagged 0 stayed where the potentials put them, and those tagged 2 moved as one body. A threshold shift is the vacuum step of a blank, which is the same stack with a layer of HfO₂, less this stack's. The learned potential is poor for open 4f shells, so it melted Lu in place of Yb, and only the DFT relaxation tells the two apart. There Yb is trivalent, with its 4f electrons held in the core, so their levels are left out of the gap. Our DFT code has no PAW file of Eu, Gd or Yb with 4f in the core, so VASP calculated these cells. The undoped ones are our DFT code's.", "check_against_measurements": "This method missed its check: for six elements, differences between mean shifts were 0.32 V off, where 0.25 was allowed and predicting no change gives 0.44. That supports a large change's direction, and not its size. The other quantities are unchecked. Measured with Sr alone, in other stacks: the most negative of five caps of unknown dose (Kirsch et al., Applied Physics Letters, 2008), whose shifts were 0.25 to 0.6 V in size (Sivasubramani et al., VLSI Symposium 2007). No measured shift was compared for Yb.", "limits": "There is no silicon channel, gate metal or fixed charge, and the layer was put at the interface by hand. The potentials have no explicit long-range electrostatics. PET-MAD's energies favour large dipoles more than r²SCAN's do, so it probably exaggerates differences between layers. The slab's free faces can set its gap. The melt's height is fixed by an assumed volume for each oxide, which the added thickness mostly repeats.", "note": "This is one small glass. Its step scatters from glass to glass by 0.6 to 1.2 V, depending on the layer, so only the mean of many is a prediction. A state's shares are of its weight inside VASP's PAW spheres, and another division would give other shares.", "zero_of_the_shifts": "The blank only adds HfO₂ to HfO₂, which should shift nothing, yet its vacuum step lies 0.26 ± 0.05 V from that of the stack with no layer, for an unknown cause. So the zero of these shifts is unsure by about that much, and those from the blank were mostly more negative than the measured ones.", "threshold_shift_of_all_cells_V": {"mean": -0.468, "standard_error": 0.078, "cells": 127, "mean_from_the_stack_with_no_layer": -0.205}, "r2SCAN": {"vacuum_step_hafnia_less_silica_eV": 0.296, "slab_gap_eV": 3.299, "highest_filled_state_shares": {"Si": 0.0, "O": 0.94, "Hf": 0.06, "Yb": 0.0, "Sr": 0.0}, "lowest_empty_state_shares": {"Si": 0.08, "O": 0.33, "Hf": 0.05, "Yb": 0.51, "Sr": 0.03}, "threshold_shift_V": -1.689, "largest_force_left_eV_per_angstrom": 0.26, "dopants": {"Sr": {"effective_coordination_number": 5.34, "oxygen_bond_angstrom": 2.539, "share_of_its_oxygens_on_Si": 0.67, "share_of_its_oxygens_on_Hf": 0.5}, "Yb": {"effective_coordination_number": 5.02, "oxygen_bond_angstrom": 2.186, "share_of_its_oxygens_on_Si": 0.68, "share_of_its_oxygens_on_Hf": 0.36}}, "Si_O_Si_bridges": 40, "oxygens_on_one_Si": 16, "O_O_bonds": 0}, "structure_from_the_learned_potentials": {"cell_angstrom": [10.5, 10.5, 29.0], "elements": "Si O O O O O O O O O Si Si O Si O O O O O Si O O Si Si Si O O Si O O O O O Si Si Si Si O O O Si O Si O O Si O Si O O O O O O O Si Si O O Si O Si Si O O Si O O O O O Si Hf Hf O Hf Hf O O O Hf O Hf O O O O O O O O O O O Hf Hf O O O O O O O O O O O Hf O O O Hf O Hf Hf O Hf O O Hf O Hf Hf O O Hf O O Hf O O Hf Hf O Hf O O O Hf O Hf O O Hf Yb O Yb O O Yb Sr O O O Sr Yb Yb O Yb O O O O", "tags": "0100100000001111101000011001101000111101010101101010101100100110000111101112121222122222222111221122211212211212121112121222111221112121111212211111111111111111111", "positions_angstrom": [[1.001, 0.464, 6.16], [1.022, 9.999, 10.114], [0.733, 9.462, 5.534], [10.414, 1.648, 5.819], [3.791, 9.331, 14.712], [9.079, 9.995, 8.498], [3.467, 5.588, 7.373], [7.79, 6.24, 5.172], [2.524, 7.428, 5.547], [0.857, 7.606, 7.485], [3.625, 1.691, 6.624], [9.263, 5.832, 5.755], [9.24, 3.027, 12.159], [8.506, 6.89, 12.663], [5.559, 0.324, 12.11], [5.798, 4.521, 11.062], [7.562, 6.53, 11.428], [1.061, 4.887, 7.722], [10.37, 10.352, 12.52], [0.24, 6.236, 8.115], [2.949, 3.075, 7.111], [9.174, 3.035, 7.852], [0.988, 7.881, 5.883], [6.735, 5.662, 10.368], [4.108, 5.384, 14.731], [4.939, 6.402, 5.224], [7.831, 2.153, 5.794], [0.8, 9.386, 11.621], [0.141, 6.144, 9.717], [4.55, 7.909, 7.304], [4.851, 1.882, 9.993], [6.599, 3.22, 7.852], [0.977, 0.293, 7.766], [2.572, 4.368, 7.985], [8.997, 1.858, 11.13], [10.495, 0.176, 9.042], [0.521, 6.544, 11.226], [7.118, 9.202, 10.381], [10.41, 6.859, 5.163], [8.467, 8.502, 12.866], [3.802, 6.824, 6.339], [7.742, 2.377, 10.137], [9.294, 2.764, 6.228], [7.852, 4.86, 9.476], [5.089, 1.95, 5.956], [5.667, 9.432, 11.227], [2.821, 4.155, 9.535], [7.906, 3.385, 8.829], [2.231, 9.296, 12.275], [3.947, 0.714, 7.858], [3.501, 3.813, 14.863], [9.305, 6.053, 7.379], [10.096, 1.462, 10.001], [6.349, 5.993, 7.334], [10.498, 8.068, 11.286], [2.503, 3.026, 13.752], [7.565, 9.588, 8.828], [6.233, 4.165, 5.398], [9.935, 5.999, 12.355], [6.339, 5.727, 5.728], [6.504, 0.295, 8.602], [4.99, 0.574, 9.052], [8.83, 10.095, 13.036], [2.498, 0.951, 5.712], [7.126, 8.416, 7.809], [6.422, 2.822, 6.265], [9.533, 4.225, 5.503], [2.038, 6.369, 11.669], [5.786, 6.765, 9.572], [3.173, 6.598, 15.307], [4.571, 9.786, 9.986], [5.906, 7.376, 8.04], [0.481, 1.752, 17.906], [8.688, 0.167, 19.472], [1.83, 3.1, 18.099], [8.904, 7.086, 23.409], [1.257, 8.772, 19.076], [1.9, 8.34, 21.824], [3.301, 1.057, 16.489], [1.904, 0.366, 22.019], [3.653, 9.753, 22.308], [5.403, 8.341, 21.826], [2.148, 10.358, 15.241], [0.156, 5.936, 23.832], [3.653, 3.13, 23.779], [8.903, 5.614, 22.023], [0.153, 8.376, 23.781], [5.401, 3.09, 21.823], [7.149, 3.128, 23.778], [7.152, 8.379, 23.784], [3.654, 0.69, 23.833], [2.013, 6.76, 18.862], [3.87, 4.356, 20.164], [8.468, 10.484, 14.53], [3.653, 4.501, 22.308], [0.153, 9.751, 22.311], [5.128, 7.103, 18.376], [10.307, 9.6, 20.193], [0.154, 3.128, 23.777], [7.152, 0.689, 23.837], [1.904, 3.091, 21.823], [7.157, 9.567, 20.158], [8.612, 0.465, 17.458], [3.654, 5.939, 23.835], [7.254, 4.473, 20.198], [8.902, 8.341, 21.826], [5.405, 0.365, 22.019], [7.599, 2.521, 16.939], [3.369, 4.953, 17.562], [5.402, 5.615, 22.02], [0.656, 8.985, 14.969], [7.153, 9.751, 22.313], [10.002, 1.672, 19.738], [1.905, 7.086, 23.406], [5.667, 3.277, 19.7], [5.465, 5.41, 15.576], [3.631, 0.224, 18.288], [8.902, 0.364, 22.024], [2.693, 8.896, 17.412], [5.404, 1.836, 23.406], [5.4, 9.801, 17.995], [8.903, 1.837, 23.408], [5.402, 7.086, 23.409], [7.151, 5.94, 23.833], [8.286, 3.893, 15.553], [9.573, 9.401, 16.123], [4.462, 1.995, 18.746], [0.154, 0.689, 23.833], [1.904, 1.838, 23.406], [9.435, 3.23, 17.794], [10.328, 8.628, 17.791], [2.141, 4.691, 19.25], [7.152, 4.502, 22.308], [0.202, 4.52, 20.095], [0.154, 4.502, 22.307], [6.065, 1.838, 15.921], [7.398, 1.973, 19.335], [0.463, 0.724, 16.209], [5.462, 8.613, 19.603], [1.906, 5.616, 22.016], [9.002, 3.469, 19.752], [3.649, 8.38, 23.778], [8.902, 3.09, 21.824], [3.442, 6.932, 17.364], [3.642, 4.95, 11.257], [4.24, 5.763, 13.185], [3.441, 7.846, 13.282], [8.155, 6.029, 13.974], [1.117, 3.81, 13.82], [6.016, 2.32, 11.6], [2.961, 0.936, 11.388], [5.155, 8.22, 12.106], [2.343, 1.416, 13.884], [1.653, 0.303, 18.788], [6.062, 9.959, 15.559], [7.42, 5.956, 15.948], [4.344, 3.015, 16.782], [3.719, 9.49, 20.055], [9.579, 4.198, 13.836], [8.022, 8.027, 16.082], [3.433, 3.137, 12.361], [6.256, 3.807, 17.753], [8.166, 0.691, 11.94]]}, "structure_after_r2SCAN": {"cell_angstrom": [10.5, 10.5, 29.0], "elements": "Si O O O O O O O O O Si Si O Si O O O O O Si O O Si Si Si O O Si O O O O O Si Si Si Si O O O Si O Si O O Si O Si O O O O O O O Si Si O O Si O Si Si O O Si O O O O O Si Hf Hf O Hf Hf O O O Hf O Hf O O O O O O O O O O O Hf Hf O O O O O O O O O O O Hf O O O Hf O Hf Hf O Hf O O Hf O Hf Hf O O Hf O O Hf O O Hf Hf O Hf O O O Hf O Hf O O Hf Yb O Yb O O Yb Sr O O O Sr Yb Yb O Yb O O O O", "tags": "0100100000001111101000011001101000111101010101101010101100100110000111101112121222122222222111221122211212211212121112121222111221112121111212211111111111111111111", "positions_angstrom": [[1.001, 0.464, 6.16], [1.1, 10.044, 10.087], [0.733, 9.462, 5.534], [10.414, 1.648, 5.819], [4.241, 9.463, 14.619], [9.079, 9.995, 8.498], [3.467, 5.588, 7.373], [7.79, 6.24, 5.172], [2.524, 7.428, 5.547], [0.857, 7.606, 7.485], [3.625, 1.691, 6.624], [9.263, 5.832, 5.755], [9.349, 3.038, 12.147], [8.615, 6.883, 12.689], [5.736, 0.422, 12.078], [5.871, 4.598, 11.025], [7.692, 6.551, 11.422], [1.061, 4.887, 7.722], [10.656, 10.276, 12.565], [0.24, 6.236, 8.115], [2.949, 3.075, 7.111], [9.174, 3.035, 7.852], [0.988, 7.881, 5.883], [6.831, 5.72, 10.361], [4.464, 5.442, 14.694], [4.939, 6.402, 5.224], [7.831, 2.153, 5.794], [0.996, 9.338, 11.562], [0.131, 6.118, 9.704], [4.55, 7.909, 7.304], [4.852, 1.919, 9.982], [6.599, 3.22, 7.852], [0.977, 0.293, 7.766], [2.572, 4.368, 7.985], [9.036, 1.856, 11.142], [10.507, 0.174, 9.051], [0.604, 6.542, 11.178], [7.197, 9.227, 10.385], [10.41, 6.859, 5.163], [8.657, 8.492, 12.889], [3.802, 6.824, 6.339], [7.762, 2.394, 10.169], [9.294, 2.764, 6.228], [7.892, 4.878, 9.438], [5.089, 1.95, 5.956], [5.78, 9.505, 11.247], [2.852, 4.16, 9.536], [7.906, 3.385, 8.829], [2.462, 9.206, 12.119], [3.947, 0.714, 7.858], [3.755, 3.914, 14.899], [9.305, 6.053, 7.379], [10.11, 1.472, 9.98], [6.349, 5.993, 7.334], [10.624, 8.074, 11.201], [2.86, 3.051, 13.775], [7.565, 9.588, 8.828], [6.233, 4.165, 5.398], [10.061, 6.02, 12.345], [6.339, 5.727, 5.728], [6.504, 0.295, 8.602], [4.995, 0.598, 9.064], [9.118, 10.062, 13.078], [2.498, 0.951, 5.712], [7.126, 8.416, 7.809], [6.422, 2.822, 6.265], [9.533, 4.225, 5.503], [2.119, 6.34, 11.582], [5.841, 6.799, 9.581], [3.716, 6.742, 15.347], [4.63, 9.824, 10.036], [5.906, 7.376, 8.04], [1.211, 2.002, 17.895], [9.452, 0.33, 19.436], [2.588, 3.319, 18.086], [9.656, 7.331, 23.334], [2.002, 9.038, 19.082], [2.652, 8.585, 21.749], [4.057, 1.229, 16.462], [2.655, 0.61, 21.944], [4.405, 9.997, 22.233], [6.154, 8.585, 21.751], [2.708, 10.427, 15.47], [0.908, 6.181, 23.757], [4.404, 3.374, 23.704], [9.655, 5.858, 21.947], [0.905, 8.621, 23.706], [6.153, 3.334, 21.748], [7.901, 3.373, 23.703], [7.904, 8.623, 23.709], [4.406, 0.934, 23.758], [2.717, 7.014, 18.867], [4.616, 4.627, 20.108], [8.884, 10.431, 14.608], [4.405, 4.746, 22.233], [0.905, 9.996, 22.235], [5.814, 7.381, 18.225], [11.081, 9.854, 20.174], [0.905, 3.372, 23.702], [7.904, 0.934, 23.762], [2.655, 3.336, 21.748], [7.869, 9.81, 20.088], [9.206, 0.574, 17.445], [4.406, 6.183, 23.76], [8.006, 4.717, 20.131], [9.654, 8.585, 21.751], [6.157, 0.609, 21.943], [8.279, 2.592, 17.028], [4.052, 5.208, 17.553], [6.154, 5.86, 21.944], [1.24, 9.069, 15.068], [7.904, 9.996, 22.237], [10.697, 1.884, 19.67], [2.656, 7.33, 23.331], [6.396, 3.592, 19.637], [5.885, 5.222, 15.407], [4.37, 0.541, 18.309], [9.654, 0.609, 21.948], [3.341, 9.165, 17.324], [6.155, 2.081, 23.331], [6.087, 10.066, 17.969], [9.655, 2.081, 23.333], [6.154, 7.331, 23.333], [7.903, 6.184, 23.757], [8.864, 3.966, 15.571], [10.101, 9.404, 16.176], [5.211, 2.296, 18.682], [0.905, 0.933, 23.758], [2.656, 2.082, 23.331], [10.132, 3.411, 17.736], [11.006, 8.896, 17.856], [2.864, 4.92, 19.233], [7.903, 4.746, 22.233], [0.926, 4.741, 20.022], [0.906, 4.746, 22.232], [6.724, 2.05, 15.967], [8.103, 2.24, 19.218], [1.081, 0.926, 16.257], [6.189, 8.845, 19.528], [2.658, 5.86, 21.941], [9.736, 3.695, 19.699], [4.401, 8.624, 23.703], [9.654, 3.335, 21.749], [4.06, 7.172, 17.352], [3.721, 4.991, 11.236], [4.377, 5.824, 13.144], [3.663, 7.954, 13.346], [8.301, 6.009, 13.988], [1.458, 3.806, 13.589], [5.942, 2.465, 11.62], [3.009, 0.964, 11.454], [5.332, 8.275, 12.128], [2.76, 1.456, 13.98], [2.393, 0.551, 18.757], [6.431, 10.222, 15.511], [7.844, 5.846, 16.076], [5.034, 3.286, 16.699], [4.441, 9.698, 19.982], [9.886, 4.238, 13.741], [8.774, 7.888, 16.176], [3.833, 3.134, 12.385], [6.991, 4.123, 17.669], [8.411, 0.62, 11.999]]}, "run_times": ["melt and quench of 2 cells with the learned potential PET-MAD, 64 runs (163 atoms): 2,283 to 5,986 s each on 4 vCPUs (AMD EPYC, Intel Xeon).", "r²SCAN relaxation in VASP, 127 runs (163 atoms): 1,312 to 5,011 s each on 16 vCPUs (AMD EPYC, Intel Xeon).", "HSE06 single point in VASP, 4 runs (163 atoms): 970 to 1,998 s each on 16 vCPUs (AMD EPYC)."]}